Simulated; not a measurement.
{"property": "capture of carriers at a defect's level", "host": "hexagonal La₂O₃", "formula": "La2O3", "space_group": "P-3m1", "defect": "Ni on a site of La", "symbol": "Ni_La", "level": "(+3/+2)", "series": ["Capture at the levels of Ni_La in hexagonal La₂O₃", "Capture at the (+3/+2) level of Ni_La in hexagonal La₂O₃, alone and with a neighbouring defect", "Capture at the (+3/+2) level of defects on a site of La in hexagonal La₂O₃", "Capture at the (+3/+2) level of Ni on a cation's site, in several hosts"], "method": "Every value is calculated by DFT, and not measured, in our plane-wave PAW DFT code. Each is under its method's name: the screened hybrid HSE06; DD-r²SCAN, which is r²SCAN with a share of 1/ε∞ = 0.225 of unscreened exact exchange; the middle-range hybrid HISS; or plain r²SCAN, whose gap is too narrow. The cell has 120 sites, on r²SCAN's lattice, with one mean-value k-point and smooth cutoffs centred on 510 eV (HSE06 and HISS) and 540 eV (DD-r²SCAN and r²SCAN). Each charge's start came from a search of many sites, shapes and spins in r²SCAN and HSE06. HSE06 relaxed those starts. To find two states that a downhill path joins, one charge's structure is then given the other charge and relaxed. Each method relaxed both states at those spins, and followed each along the line through the minima, with closed shells kept unpolarised. Lower electronic states were searched for at both minima's structures, and not at the other points. The points take a looser SCF tolerance than the default, which moved a test's energy by under 0.2 meV. Where the carrier leaves its orbital on the defect, the difference of the two curves is extended as a straight line. Levels have Kumagai and Oba's correction (Phys. Rev. B 89, 195205), and count from that method's own band edges. The ions beyond the cell are added, as a second vibration that a point charge displaces, to the relaxation energies, Huang–Rhys factors, light, barriers and cross-sections. Cross-sections follow Alkauskas, Yan and Van de Walle (Phys. Rev. B 90, 075202), on each method's anharmonic curves. All take HSE06's electron–phonon coupling with the bands within 26 meV of the edge, uncorrected for the cell's charge, and a point charge's Sommerfeld factor at HSE06's harmonic mean mass. That analysis is by our own code. There is no spin–orbit coupling, dispersion term, vibrational entropy or narrowing of the gap by vibrations.", "lab_check": {"result": "This kind missed most of the marks that were set before it was compared with measurements. Only its levels passed. The figures are HSE06's, mostly for Si, Ge and GaN, and no gate oxide or silicon nitride was checked.", "levels": "Passed in HSE06 and DD-r²SCAN, and missed in the other two. 55 of 57 were found, and missed by 0.13 eV on average (10% of the gap), and by up to 0.67. DD-r²SCAN's missed by 0.13, HISS's by 0.18 and r²SCAN's by 0.28. Differences within a host missed by 0.14 eV, which is 90% of their mean size, though those over 0.2 eV had the right sign in 93% of pairs. The only three in oxides (Ga₂O₃ and ZnO) were all about 0.4 eV too shallow (34 to 71% of their depth). HSE06's gaps of GaN and AlN are 8% too narrow, and the other hybrids' 5 to 16% too wide. Oxides' gaps may be further off.", "relaxation_energies": "Missed. 20 were too large by 0.17 eV on average (53% of the measured mean), as an offset and not a factor, and the other hybrids' were larger still. In GaN about 0.07 eV of that comes from how the measured ones are defined. Changes within a host were good to 28%, and those over 0.1 eV had the right sign in 96% of pairs. Ten phonon energies were 37% too low, largely as they leave out the ions beyond the cell.", "light": "Missed. All 16 energies were too low, by 0.45 eV on average (17%; DD-r²SCAN's missed by 12% and HISS's by 11%) and by up to 1.3 in ZnO, though changes over 0.2 eV within a host all had the right sign. Ten widths in GaN were within 11% on average, but their order was unreliable.", "cross_sections": "Missed badly. 30 of 44 got a value. The 16 that release under three times their relaxation energy were off by a median factor of 10, and by up to 10⁵. The other 14 were off by a median factor of about 6,000, and by up to 10¹⁰ or more, nearly all too low, as were all 7 at attractive centres.", "barriers": "Missed. The cross-sections' own had a value for only 11, which missed by 0.02 eV on average, or as much as their size. Of the 16 classical barriers on the curves, 8 were under 0.1 eV, and the rest were 0.12 to 2.3 eV. So a high barrier or a small cross-section here doesn't show that the real capture is slow."}, "known_error": "A random sample, of 69 levels of 25 defects, was repeated in HSE06 in a cell about twice as large, at one k-point. In gaps over 2 eV the levels moved by 0.3% of the gap on average, the relaxation energies by 1.5% of their mean and the barriers by 5% of theirs. In narrower gaps those were 1.3%, 7% and 27%, the last mostly in a few cases. Cross-sections typically moved under twofold, but at worst by over 10⁵ (in Ge). By the later, fuller set of those repeats, about one in nine distances between the minima, and one in seven Huang–Rhys factors, moved by 10% or more. Searching 26 crossings in all coordinates changed their barriers by about 20% of their mean, and lowered 5 by over 0.1 eV. In a small cell, VASP's HSE06 repeated 172 sums of the two relaxation energies to 0.3% of their mean in the wider gaps, and to 0.5% in the narrower. In one more it ended in another electronic state, and was 55% higher. A barrier that rests on an extended curve is rough. Searching 47 defects again, with three times the random moves, found a state that was over 0.1 eV lower at 5 of their 154 stable charges (3%), all in oxides.", "definitions": "Q is the mass-weighted distance along the straight line from the higher charge's minimum (x = 0) to the lower's (x = 1). A charge's relaxation energy is its energy at the other's structure above its own minimum. Its phonon energy is from the cell's curvature along Q about that minimum, and its Huang–Rhys factor counts the phonons in its relaxation. A barrier on the curves is the least classical energy at which the two states meet, with the carrier at its band's edge. Tunnelling or a crossing off the line can make a real activation energy far lower, and a repulsive centre's field adds to it. Marcus's is (released − λ)²/4λ, for the mean relaxation energy λ, where the two are within twofold. A capture is inverted if it releases more than the final charge's relaxation energy. Light's energies are vertical ones, between the level and that band's edge. They're given where they lie in the gap and both charges keep the carrier on the defect, and don't show that it glows. A width is at half height, for a Gaussian. It takes one vibration along the line for all those in the cell, and so is narrower than they would give wherever soft and stiff ones both take part. A cross-section is for direct capture by many phonons alone, into one final structure, and is the coefficient over √(3kT/m), with the density-of-states mass. It leaves out capture through excited or hydrogen-like states, other vibrations, Auger capture and light, so a real one can be far larger. The carrier is taken to be in its band, though many oxides trap holes by themselves. A host's atom between the sites, with an empty site beside it, has sometimes just swung aside by about 1 Å, with its bonds whole. A small v is a vacancy.", "notes_with_values_in_HSE06_unless_they_name_another_method": ["In this host HSE06 traps a hole with no defect, about 0.29 eV from its band's edge. So a defect binds one only by as much as its level is deeper than that.", "Some of these results are doubtful; see the notes after them."], "band_gap_eV": {"HSE06": 5.24, "DD-r²SCAN": 6.03, "HISS": 5.89, "r²SCAN": 4.23}, "level_above_valence_band_eV": {"HSE06": 0.5, "DD-r²SCAN": 0.99, "HISS": 1.02, "r²SCAN": -0.1}, "distance_between_the_minima_u½Å": {"HSE06": 3.42, "DD-r²SCAN": 3.4, "HISS": 3.61, "r²SCAN": 5.15}, "longest_move_of_an_atom_Å": {"HSE06": 0.16, "DD-r²SCAN": 0.16, "HISS": 0.17, "r²SCAN": 0.54}, "part_of_each_relaxation_energy_from_ions_beyond_the_cell_eV": 0.31, "states": [{"charge": 3, "net_spin_μB": 6, "structure_in_HSE06": "One O lies between the sites, with 1 Ni at 1.86 Å, 3 La at 2.63 to 2.86 Å and 6 O at 2.64 to 3.18 Å. One Ni lies 0.53 Å from a 7-fold site of La, with 4 O at 1.86 to 1.89 Å. A 4-fold site of O is empty, 1.02 Å from the O and 2.31 Å from the Ni. Those two atoms are 1.86 Å apart.", "relaxation_is_a_rough_one_from_an_extended_curve_in": "HSE06 and r²SCAN", "relaxation_energy_eV": {"HSE06": 0.94, "DD-r²SCAN": 1.02, "HISS": 1.11, "r²SCAN": 0.55}, "phonon_energy_meV": {"HSE06": 22, "DD-r²SCAN": 23, "HISS": 23, "r²SCAN": 11}, "Huang_Rhys_factor": {"HSE06": 33.0, "DD-r²SCAN": 36.0, "HISS": 40.0, "r²SCAN": 27.0}}, {"charge": 2, "net_spin_μB": 5, "structure_in_HSE06": "One O lies between the sites, with 1 Ni at 1.86 Å, 6 O at 2.63 to 3.18 Å and 3 La at 2.65 to 2.89 Å. One Ni lies 0.57 Å from a 7-fold site of La, with 4 O at 1.86 to 1.90 Å. A 4-fold site of O is empty, 1.00 Å from the O and 2.30 Å from the Ni. Those two atoms are 1.86 Å apart.", "relaxation_energy_eV": {"HSE06": 1.1, "DD-r²SCAN": 1.15, "HISS": 1.22, "r²SCAN": 0.67}, "phonon_energy_meV": {"HSE06": 25, "DD-r²SCAN": 25, "HISS": 25, "r²SCAN": 13}, "Huang_Rhys_factor": {"HSE06": 37.0, "DD-r²SCAN": 38.0, "HISS": 41.0, "r²SCAN": 34.0}}], "electron_capture": {"reaction": "Ni_La(+3) + e⁻ → Ni_La(+2)", "centre": "attractive", "energy_released_eV": {"HSE06": 4.74, "DD-r²SCAN": 5.04, "HISS": 4.87, "r²SCAN": 4.32}, "barrier_rests_on_an_extended_curve_in": "HSE06, DD-r²SCAN, HISS and r²SCAN", "barrier_on_the_curves_eV": {"HSE06": "over 2.5", "DD-r²SCAN": "over 2.5", "HISS": "over 2.5", "r²SCAN": "over 2.5"}, "Marcus's_barrier_eV": {"HSE06": "over 2.5", "DD-r²SCAN": "over 2.5", "HISS": "over 2.5", "r²SCAN": "over 2.5"}, "emitted_light_eV": {"HSE06": 3.64, "DD-r²SCAN": 3.89, "HISS": 3.65, "r²SCAN": 3.65}, "its_width_at_0_K_eV": {"HSE06": 0.46, "DD-r²SCAN": 0.48, "HISS": 0.48, "r²SCAN": 0.34}, "doubts_on_the_cross_section": "In HSE06 the capture releases over three times its relaxation energy, where one vibration gives far too little, and other routes usually take over. The coupling along the line is very weak, as it is where symmetry forbids it, so other vibrations, or a band just past the edge, may carry the capture. An attractive centre often captures much faster through its hydrogen-like states.", "direct_multiphonon_cross_section_at_300_K_cm²": {"HSE06": "under 1e-24", "DD-r²SCAN": "under 1e-24"}, "in_HSE06": {"coupling_eV_per_u½Å": 0.0029, "coupling_taken_at": "Ni_La(+3)", "Sommerfeld_factor_at_300_K": 19.0}}, "hole_capture": {"reaction": "Ni_La(+2) + h⁺ → Ni_La(+3)", "centre": "repulsive", "energy_released_eV": {"HSE06": 0.5, "DD-r²SCAN": 0.99, "HISS": 1.02, "r²SCAN": -0.1}, "barrier_rests_on_an_extended_curve_in": "HSE06 and r²SCAN", "barrier_on_the_curves_eV": {"HSE06": 0.06, "DD-r²SCAN": 0.0, "HISS": 0.0}, "Marcus's_barrier_eV": {"HSE06": 0.07, "DD-r²SCAN": 0.0, "HISS": 0.0, "r²SCAN": 0.21}, "absorbed_light_that_frees_the_carrier_eV": {"HSE06": 1.6, "DD-r²SCAN": 2.15, "HISS": 2.24, "r²SCAN": 0.57}, "direct_multiphonon_cross_section_at_300_K_cm²": {"HSE06": 2.5e-19, "DD-r²SCAN": 2.6e-18}, "its_range_among_the_hybrids_in_decades": 1.0, "in_HSE06": {"coupling_eV_per_u½Å": 0.0087, "coupling_taken_at": "Ni_La(+3)", "Sommerfeld_factor_at_300_K": 0.0007, "coefficient_at_300_K_cm³_per_s": 2e-12, "cross_section_cm²": {"150 K": 1.3e-20, "450 K": 9.9e-19}, "its_activation_energy_near_300_K_eV": 0.1}}, "agreement_between_methods": {"the_level_lies": {"in the gap's lower half": "HSE06, DD-r²SCAN and HISS", "outside the gap": "r²SCAN"}, "the_lower_barrier_on_the_curves_is": {"the hole's": "HSE06, DD-r²SCAN, HISS and r²SCAN"}, "the_electron's_capture_is": {"inverted": "HSE06, DD-r²SCAN, HISS and r²SCAN"}, "the_hole's_capture_is": {"not inverted": "HSE06, DD-r²SCAN, HISS and r²SCAN"}, "range_of_λ_among_the_hybrids_as_percent_of_its_mean": 13}, "atoms_in_HSE06": {"orbital_that_takes_the_carrier": "By Löwdin's projections at x = 0.5 and one k-point, which can make like atoms differ, it has 70% on O10 (mostly p) and 6% on La9 (mostly p), and 13% on the half of the atoms that is furthest from the defect.", "bonds_and_near_distances_that_change_most_Å_from_+3_to_+2": ["O2–O10 2.97 → 3.22", "O10–La9 2.648 → 2.412", "O3–O10 3.01 → 3.22", "Ni1–O10 3.25 → 3.42", "La6–O2 2.771 → 2.617", "O10–La8 2.751 → 2.639", "La9–O12 2.293 → 2.403", "La5–O3 2.709 → 2.621", "O10–La7 2.749 → 2.662"], "columns": "atom | place at x = 0, in Å from the defect's middle | move to x = 1, in Å | moments at x = 0 and 1, in μB | Bader charges likewise", "nearest_atoms": ["O1 | 0.33 0.19 0.52 | -0.02 0.01 -0.02 | 0.49 0.50 | -1.16 -1.15", "Ni1 | -1.16 -0.67 -0.20 | 0.00 0.01 -0.04 | 2.08 2.08 | 1.53 1.53", "O2 | -2.79 0.23 -0.06 | 0.01 0.06 -0.14 | 0.28 0.22 | -1.27 -1.29", "O3 | -1.18 -2.54 -0.12 | 0.04 0.00 -0.09 | 0.26 0.22 | -1.28 -1.29", "O4 | -1.01 -0.56 -2.08 | 0.02 0.00 -0.04 | 0.17 0.17 | -1.31 -1.31", "La1 | 0.85 2.77 0.36 | 0.00 0.02 0.00 | 0.01 0.01 | 2.16 2.15", "La2 | 2.82 -0.65 0.37 | 0.00 0.00 0.00 | 0.01 0.01 | 2.16 2.15", "O5 | 0.99 -1.90 1.98 | -0.03 0.00 -0.01 | 0.76 0.77 | -0.92 -0.91", "O6 | -1.16 1.82 1.98 | -0.01 -0.03 -0.02 | 0.76 0.76 | -0.92 -0.92", "O7 | 2.67 -0.56 -1.99 | 0.00 0.00 0.00 | 0.00 0.00 | -1.40 -1.40", "La3 | 0.87 0.50 -3.04 | 0.00 0.02 -0.01 | 0.01 0.01 | 2.14 2.14", "O8 | 0.85 2.62 -2.01 | 0.00 0.01 0.00 | 0.00 0.00 | -1.40 -1.40", "La4 | 0.82 0.47 3.32 | -0.01 0.00 0.00 | 0.00 0.00 | 2.18 2.18", "O9 | 2.77 1.60 1.77 | -0.01 0.00 -0.03 | 0.01 0.01 | -1.46 -1.46", "O10 | -3.25 -1.89 1.97 | -0.13 -0.06 0.06 | 0.81 0.00 | -0.88 -1.44", "La5 | -1.13 -2.86 -2.81 | 0.00 -0.01 0.00 | 0.01 0.00 | 2.16 2.15", "La6 | -3.07 0.47 -2.81 | 0.00 -0.01 0.01 | 0.01 0.00 | 2.16 2.15", "La7 | -3.10 -4.07 0.31 | 0.00 0.08 0.04 | 0.01 0.01 | 2.16 2.16", "La8 | -5.09 -0.65 0.33 | 0.08 -0.05 0.03 | 0.01 0.01 | 2.16 2.16", "O11 | -3.14 -4.01 3.99 | 0.00 -0.08 0.08 | 0.02 0.00 | -1.39 -1.39", "La9 | -5.19 -2.97 3.41 | 0.08 0.04 -0.01 | 0.03 0.00 | 2.14 2.14", "O12 | -7.10 -4.09 4.03 | -0.01 -0.02 0.01 | 0.02 0.00 | -1.38 -1.40"]}, "curves_in_HSE06": {"columns": "x | Q in u½Å | the cell's energy in eV above its own minimum, of Ni_La(+3) | of Ni_La(+2). Brackets mark a point that the curve leaves out, as one charge's electrons are changing their state there or before it, and a dash one that wasn't obtained.", "points": ["-1.92 | -6.55 | 2.599 | –", "-1.41 | -4.83 | 1.403 | –", "-0.93 | -3.18 | 0.604 | –", "-0.46 | -1.57 | 0.146 | (1.080)", "0.00 | 0.00 | 0.000 | 0.796", "0.25 | 0.85 | 0.042 | 0.454", "0.50 | 1.71 | 0.163 | 0.205", "0.75 | 2.56 | 0.355 | 0.052", "1.00 | 3.42 | (0.590) | 0.000", "1.41 | 4.82 | (0.815) | 0.148", "1.82 | 6.23 | – | 0.613", "2.23 | 7.62 | – | 1.417", "2.64 | 9.01 | – | 2.622"]}, "host_crystal": {"primitive_cell_Å": ["3.9352 0.0000 0.0000", "-1.9676 3.4080 0.0000", "0.0000 0.0000 6.1270"], "supercell_matrix": [[2, 4, 0], [2, -2, 0], [-1, -2, -2]], "nearest_image_Å": 13.6, "means_over_directions_in_r²SCAN": {"optical_permittivity": 4.45, "static_permittivity": 26.2, "mean_longitudinal_optical_phonon_meV": 64}, "masses_of_one_band_and_valley_in_HSE06": {"electron": {"density_of_states": 1.0, "harmonic_mean": 1.0}, "hole": {"density_of_states": 2.3, "harmonic_mean": 1.9}}}, "notes_on_the_results": {"notes_with_values_in_HSE06_unless_they_name_another_method": ["The search for starts, in HSE06 or r²SCAN, met a state well under its own lowest Ni_La(+3), at this charge or another, in which the host had rearranged further or another defect had formed. That state wasn't taken as a start.", "In the search for starts Ni_La(+3) had another spin within 0.1 eV, so its spin is undecided.", "The search for starts, in HSE06 or r²SCAN, met a state well under its own lowest Ni_La(+2), at this charge or another, in which the host had rearranged further or another defect had formed. That state wasn't taken as a start.", "In the search for starts Ni_La(+2) had another spin within 0.1 eV, so its spin is undecided.", "When the lowest Ni_La(+3) was given an electron, it relaxed to a state 0.11 eV above the lowest Ni_La(+2).", "In HISS and r²SCAN an atom ended over 0.25 Å from its start, so the values are for another structure than HSE06's.", "In r²SCAN the level lies outside the gap, so one of the two charges would give up its carrier to a band.", "In r²SCAN the carrier moves to other atoms on the way to the conduction band, and the curves follow it. Its first orbital might give a lower barrier.", "With no defect, this host traps two holes in HSE06 as an O–O bond, and this level is little deeper than that, if at all. "]}, "run_times": ["HSE06 relaxation and search for lower electronic states in our DFT code, 4 runs (120 atoms): 43 to 52 s each on one H100.", "HSE06 in our DFT code: both charges' relaxations, the points of both curves, and the searches for lower electronic states (120 atoms): 268 s on one H100.", "HSE06 relaxation of the perfect supercell, and band edges in the primitive cell, in our DFT code (120 atoms): 19 s on one H200.", "HSE06 electron–phonon couplings with the band edges in our DFT code (120 atoms): 268 s on one H100.", "DD-r²SCAN in our DFT code: both charges' relaxations, the points of both curves, and the searches for lower electronic states (120 atoms): 419 s on one H100.", "DD-r²SCAN relaxation of the perfect supercell, and band edges in the primitive cell, in our DFT code (120 atoms): 19 s on one H200.", "HISS in our DFT code: both charges' relaxations, the points of both curves, and the searches for lower electronic states (120 atoms): 435 s on one H100.", "HISS relaxation of the perfect supercell, and band edges in the primitive cell, in our DFT code (120 atoms): 31 s on one H200.", "r²SCAN in our DFT code: both charges' relaxations, the points of both curves, and the searches for lower electronic states (120 atoms): 1,633 s on 32 vCPUs (AMD EPYC 9755).", "r²SCAN relaxation of the perfect supercell, and band edges in the primitive cell, in our DFT code (120 atoms): 18 s on 32 vCPUs (AMD EPYC)."]}